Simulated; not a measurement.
{"formula": "Ru2TiSn", "space_group": "Fm-3m", "property": "relaxed structure and ground state", "method": {"name": "r²SCAN+D3", "program": "dft", "in_general": "The crystal is relaxed with density functional theory in a plane-wave PAW code, using r²SCAN+D3, with spin. That is r²SCAN, a meta-GGA functional, with the D3(BJ) correction for dispersion forces. DFT starts from a learned potential's guess (PET-MAD or PET-OMat) where that lies near the starting structure, and from the starting structure too where the guess goes far. A few collinear magnetic orders are tried wherever a moment survives, and the relaxation keeps the starting symmetry unless such an order lowers it. All this is at 0 K, for perfectly ordered crystals, without zero-point energy, spin–orbit coupling or a Hubbard U. D3 adds an attraction between pairs of atoms, whose strength goes by their elements and their numbers of neighbours. It is used with Becke–Johnson damping and without its three-body term. D4 has one, but its pair terms differ too, since they depend on charges and have other fitted numbers. In the binding between layers, chains or molecules, that difference outweighed the triples in about half of 38 crystals that we compared. For some elements the pairs' strength can change abruptly with the number of neighbours, which put steps of up to 75 meV per atom in the energies of their measured crystals as we scaled the cells. Such steps turned up with Cr, Mn, Fe, Co, Ni, Ge, Mo, Tc, Ru, Pd, In, Sn, W, Re, Tl and Pb, though seldom with some of them."}, "notes": ["The dispersion term of r²SCAN+D3 can change abruptly with an atom's number of neighbours. As we scaled measured crystals' cells, this put steps of up to 7 meV per atom in the energies of some with Ru, and of up to 6 meV per atom in the energies of some with Sn. We didn't check this crystal or its elements' references for such a step. One could make its cell and energy wrong."], "structure": {"cell": {"a": 6.224}, "sites": [["Ru", "8c", 0.25, 0.25, 0.25], ["Ti", "4a", 0, 0, 0], ["Sn", "4b", 0.5, 0.5, 0.5]], "relaxed_in": "r²SCAN+D3", "starting_structure": "a calculated one from the Materials Cloud three-dimensional crystals database, as copied in the data set Massive Atomic Diversity", "before_relaxation": {"space_group": "Fm-3m", "cell": {"a": 6.216}, "sites": [["Ru", "8c", 0.25, 0.25, 0.25], ["Ti", "4a", 0, 0, 0], ["Sn", "4b", 0.5, 0.5, 0.5]]}}, "values": {"volume_Å3_per_atom": 15.07, "density_g_per_cm3": 10.16, "formation_energy_eV_per_atom": -0.683, "band_gap_eV": 0.14, "least_direct_gap_eV": 0.23, "magnetic_order": "none"}, "notes_on_the_results": {"notes": ["Relaxed Ru₂TiSn: space group Fm-3m, 4 atoms in the primitive cell, 15.07 Å³ per atom, 10.16 g/cm³", "Neighbours: Ru has 4 Ti at 2.69 Å, 4 Sn at 2.69 Å and 6 Ru at 3.11 Å. Ti has 8 Ru at 2.69 Å and 6 Sn at 3.11 Å. Sn has 8 Ru at 2.69 Å and 6 Ti at 3.11 Å.", "Formation energy: −0.683 eV per atom, from hcp Ru (space group P6_3/mmc), ω-Ti (space group P6/mmm; r²SCAN+D3 puts this form 22 meV per atom lower than hcp Ti) and grey Sn (space group Fd-3m).", "Magnetism: no moments survive from a start with parallel spins.", "Band gap (r²SCAN+D3): 0.14 eV, indirect, from Γ to X. The least direct gap is 0.23 eV, at Γ."]}, "run_times": {"this_calculation": ["r²SCAN+D3 single point, 5 runs (4 atoms): from 3 s (6×6×6 k-mesh, light settings) to 6 s (864 k-points) on 4 vCPUs (Intel Xeon), summing to 22 s.", "r²SCAN+D3 relaxation (4 atoms, 7×7×7 k-mesh, 5 steps): 7 s on 4 vCPUs (Intel Xeon).", "r²SCAN+D3 single point with band energies, 6 runs (4 atoms, 7×7×7 k-mesh): from 3 s (bands at 8 k-points) to 6 s (bands at 6 k-points) on 4 vCPUs (Intel Xeon), summing to 27 s.", "s-dftd3, D3 dispersion energies at several volumes (4 atoms): 1 s on 4 vCPUs (AMD EPYC).", "Together these used 3.8 vCPU-minutes."]}}